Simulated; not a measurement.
{"formula": "Ba4La2RuSbO12", "space_group": "C2/m", "property": "band gap and magnetic moments under pressure", "method": {"name": "r²SCAN, from cells of slightly less and more volume with the shape and atoms relaxed, at 0 K", "program": "dft", "known_error": "In our tests of r²SCAN on nine mostly stiff crystals without moments, the gap's dE/d ln V was on average 1.0 eV from the measured one and its dE/dP 7 meV per GPa, though a soft crystal's error per GPa can be many times that, and those tests say nothing of a magnet's slopes."}, "notes": ["The slopes leave out spin–orbit coupling, which can change them.", "The remaining notes are on the crystal's structure and ground state.", "The magnetic orders were compared without spin–orbit coupling, which is strong on Ru, and can change which is lowest.", "r²SCAN can choose the wrong magnetic order, or give one to a crystal that really has none."], "caution": "Some of these results are doubtful; see the notes after them.", "values": {"gap_slope_with_pressure_meV_per_GPa": null, "gap_slope_with_log_volume_eV": null, "least_direct_gap_slope_with_log_volume_eV": null, "log_moment_slope_with_log_volume": null, "hydrostatic_bulk_modulus_GPa": null}, "structure": {"cell": {"a": 10.494, "b": 6.062, "c": 10.58, "beta": 108.97}, "sites": [["Ba", "4i", 0.1222, 0, 0.371], ["Ba", "4i", 0.3707, 0, 0.1155], ["La", "4i", 0.2511, 0, 0.7482], ["Ru", "2a", 0, 0, 0], ["Sb", "2d", 0, 0.5, 0.5], ["O", "4i", 0.0932, 0, 0.8659], ["O", "4i", 0.4212, 0, 0.6479], ["O", "8j", 0.1245, 0.2279, 0.1009], ["O", "8j", 0.131, 0.2678, 0.5952]], "relaxed_in": "r²SCAN", "starting_structure": "a calculated one from the Materials Project"}, "ground_state": {"method": "r²SCAN", "program": "dft", "energy_above_hull_meV_per_atom": 0, "band_gap_eV": 1.54, "band_gap_with_spin_orbit_eV": 1.54, "magnetic_order": "antiferromagnetic"}, "notes_on_the_results": {"notes": ["Under pressure the cell has a strain that costs next to nothing, so no slope is given.", "Its elastic constants didn't settle whether the structure is mechanically stable, and these results are for it with its symmetry kept.", "The remaining notes are on the crystal's structure and ground state.", "The crystal's relaxation began in space group P-1 with 20 atoms in the primitive cell, and ended within 0.03 Å of the higher symmetry of space group C2/m.", "A non-collinear magnetic order, of which none was calculated, is likely to be lower.", "Without a U, the gap in r²SCAN of a compound with moments on an open d shell can be several times too narrow."]}, "run_times": {"this_property": ["r²SCAN relaxation in a fixed cell, 7 runs (40 atoms, 72 k-points, spin-polarised): from 54 s (1 step) to 3.5 min (5 steps) on 16 vCPUs (AMD EPYC), summing to 17 min."]}}